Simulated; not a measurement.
{"formula": "NdTeO3Br", "space_group": "P4/nmm", "property": "Raman spectrum", "method": {"name": "harmonic modes at Γ, from force constants by displacements in r²SCAN+rVV10, and Born charges and Raman tensors by perturbation theory in r²SCAN, with Placzek's formula for a powder's areas at 532 nm and 300 K, off resonance", "program": "Our DFT code, with our own scripts for the modes, their symmetries and their areas", "known_error": "In our tests on 40 insulators, half of 110 measured Raman lines were met within 1.4%, and nine in ten within 7%; none of those crystals had an imaginary mode at Γ."}, "notes": ["Strongest means of largest area. Widths aren't calculated, and a narrow line may stand taller.", "A mode whose frequency is imaginary or zero has no Raman strength.", "Only a few kinds of bond are examined in naming a mode's motion, so it may also stretch others.", "A negative frequency is an imaginary one.", "Our tests of these vibrations against measurement had no crystal with a partly filled 4f shell in the core.", "The values leave out spin–orbit coupling.", "The remaining notes are on the crystal's structure and ground state.", "Nd is calculated as trivalent, with its 4f electrons held in the core, so their moment and levels are left out. Its PAW file is pslibrary's, regenerated with an added f projector that was set by agreement with VASP.", "The ground state's values with spin–orbit coupling are our DFT code's without it, plus the changes that VASP finds in r²SCAN, since our DFT code can't add it with our PAW files that hold 4f electrons in the core."], "caution": "Some of these results are doubtful; see the notes after them.", "values": {"lines_allowed_by_symmetry": 24, "strongest_line_cm-1": null, "strongest_line_percent_of_area": null, "strongest_line_efficiency_1e-9_per_cm_per_sr": null, "total_efficiency_1e-9_per_cm_per_sr": null, "lines": [{"frequency_cm-1": -140, "symmetry": "Eg", "area_percent_of_strongest": null, "kinetic_energy_and_motion": "Te 67%, Br 17%, O 16%; stretches Te–O"}, {"frequency_cm-1": 23, "symmetry": "Eg", "area_percent_of_strongest": null, "kinetic_energy_and_motion": "Te 42%, Nd 30%, O 16%"}, {"frequency_cm-1": 27, "symmetry": "A1g", "area_percent_of_strongest": null, "kinetic_energy_and_motion": "Te 47%, Nd 28%"}, {"frequency_cm-1": 70, "symmetry": "Eg", "area_percent_of_strongest": null, "kinetic_energy_and_motion": "Te 33%, Br 33%, Nd 18%"}, {"frequency_cm-1": 83, "symmetry": "Eg", "area_percent_of_strongest": null, "kinetic_energy_and_motion": "Nd 46%, Br 42%"}, {"frequency_cm-1": 89, "symmetry": "Eg", "area_percent_of_strongest": null, "kinetic_energy_and_motion": "Br 75%"}, {"frequency_cm-1": 103, "symmetry": "A1g", "area_percent_of_strongest": null, "kinetic_energy_and_motion": "Br 46%, Te 42%"}, {"frequency_cm-1": 121, "symmetry": "A1g", "area_percent_of_strongest": null, "kinetic_energy_and_motion": "Br 89%"}, {"frequency_cm-1": 134, "symmetry": "Eg", "area_percent_of_strongest": null, "kinetic_energy_and_motion": "Nd 86%"}, {"frequency_cm-1": 156, "symmetry": "A1g", "area_percent_of_strongest": null, "kinetic_energy_and_motion": "Te 48%, Br 48%"}, {"frequency_cm-1": 198, "symmetry": "A1g", "area_percent_of_strongest": null, "kinetic_energy_and_motion": "Nd 60%, Te 38%"}, {"frequency_cm-1": 199, "symmetry": "Eg", "area_percent_of_strongest": null, "kinetic_energy_and_motion": "O 70%, Te 23%; stretches Te–O"}, {"frequency_cm-1": 213, "symmetry": "A1g", "area_percent_of_strongest": null, "kinetic_energy_and_motion": "Nd 93%"}, {"frequency_cm-1": 248, "symmetry": "Eg", "area_percent_of_strongest": null, "kinetic_energy_and_motion": "O 96%"}, {"frequency_cm-1": 277, "symmetry": "Eg", "area_percent_of_strongest": null, "kinetic_energy_and_motion": "O 86%"}, {"frequency_cm-1": 335, "symmetry": "B1g", "area_percent_of_strongest": null, "kinetic_energy_and_motion": "O 100%"}, {"frequency_cm-1": 375, "symmetry": "B1g", "area_percent_of_strongest": null, "kinetic_energy_and_motion": "O 100%"}, {"frequency_cm-1": 400, "symmetry": "B1g", "area_percent_of_strongest": null, "kinetic_energy_and_motion": "O 100%"}, {"frequency_cm-1": 418, "symmetry": "Eg", "area_percent_of_strongest": null, "kinetic_energy_and_motion": "O 99%"}, {"frequency_cm-1": 455, "symmetry": "A1g", "area_percent_of_strongest": null, "kinetic_energy_and_motion": "O 89%"}, {"frequency_cm-1": 496, "symmetry": "A1g", "area_percent_of_strongest": null, "kinetic_energy_and_motion": "O 90%"}, {"frequency_cm-1": 534, "symmetry": "Eg", "area_percent_of_strongest": null, "kinetic_energy_and_motion": "O 99%"}, {"frequency_cm-1": 630, "symmetry": "A1g", "area_percent_of_strongest": null, "kinetic_energy_and_motion": "O 94%; stretches Te–O"}, {"frequency_cm-1": 641, "symmetry": "Eg", "area_percent_of_strongest": null, "kinetic_energy_and_motion": "O 99%; stretches Te–O"}], "optical_modes_by_where_symmetry_allows_them": {"Raman": "9A1g + 3B1g + 12Eg", "infrared": "9A2u + 11Eu", "neither Raman nor infrared": "2B2u"}, "mean_electronic_permittivity": 6.77}, "structure": {"origin_choice": 2, "cell": {"a": 3.881, "c": 26.481}, "sites": [["Nd", "2c", 0.25, 0.25, 0.0471], ["Nd", "2c", 0.25, 0.25, 0.709], ["Te", "2c", 0.25, 0.25, 0.2056], ["Te", "2c", 0.25, 0.25, 0.3867], ["Br", "2c", 0.25, 0.25, 0.5488], ["Br", "2c", 0.25, 0.25, 0.8916], ["O", "2a", 0.75, 0.25, 0], ["O", "2c", 0.25, 0.25, 0.2803], ["O", "4f", 0.75, 0.25, 0.2239], ["O", "4f", 0.75, 0.25, 0.3518]], "relaxed_in": "r²SCAN+rVV10", "starting_structure": "a calculated one from the Materials Project"}, "ground_state": {"method": "r²SCAN+rVV10", "program": "our DFT code", "energy_above_hull_meV_per_atom": 102, "magnetic_order_without_4f_moments": "none"}, "notes_on_the_results": {"notes": ["The program's own bound on the numerical error of the Raman tensors, in r²SCAN, stayed over a quarter of their largest entry on the meshes that were tried. That happens where the bands are light and the gap is narrow, and here the gap on the k-mesh is about 0.6 eV. So the lines' areas are unsettled, and nothing that rests on them counts as a value.", "Its lines under 50 cm⁻¹ aren't counted among the strongest, in the shares or in the efficiencies. They lie close to the laser's own line, and their areas go nearly as the inverse square of an unsure frequency. As calculated, and in percent of the strongest line above 50 cm⁻¹, those areas are 8 at 23 and 4 at 27 cm⁻¹.", "By the unsettled areas, the line of largest area above 50 cm⁻¹, at 156 cm⁻¹ and of symmetry A1g, has an efficiency of 4930 × 10⁻⁹ per cm and steradian, and 27% of the area of all the lines above 50 cm⁻¹. Together, they have 18067 × 10⁻⁹ per cm and steradian.", "The line at 496 cm⁻¹ is 85% as strong as the strongest, so a small error could make them change places.", "In the vibration at 156 cm⁻¹, with the largest move of an atom taken as 0.1 Å, the first-order changes of length include 0.00 to +0.02 Å for Te–O (1.98 to 2.15 Å long, and changing most at 1.98) and 0.00 to +0.02 Å for Nd–O (2.31 to 2.76 Å long, and changing most at 2.63).", "For the three strongest lines above 50 cm⁻¹ by the unsettled areas, the sites with at least 15% of the kinetic energy are: Br1 (47%) and Te2 (39%) in the A1g line at 156 cm⁻¹; O4 (89%) in the A1g line at 496 cm⁻¹; Br1 (39%), Te1 (23%) and Te2 (19%) in the A1g line at 103 cm⁻¹. An element's sites are numbered in the structure's order.", "The Raman tensors hadn't settled with the k-points and the real-space grids. Our DFT code bounds their error by 77% of the largest entry, and a strength goes as their square.", "With a least direct gap of only 0.94 eV in r²SCAN+rVV10, the Raman strengths are rough, and in our test a gap of 1.2 eV gave ZnO the wrong strongest line. They grow fast as a gap narrows, so any error in the gap shows in them, and a laser of 2.33 eV that is near the real gap, or above it, gives other strengths, by resonance.", "An imaginary frequency means that in r²SCAN+rVV10 the crystal would distort along that vibration. Moving the atoms along the vibration at 147i cm⁻¹ would lower the space group to Aem2 or Pmn2_1, or further, depending on how its components are combined.", "An imaginary mode, Eu at 147i cm⁻¹, isn't Raman-active, and so isn't among the lines.", "Its harmonic spectrum, by frozen waves, has a mode of 147i cm⁻¹ at Γ, so the crystal may distort at 0 K, and all of this is for the undistorted structure.", "The remaining notes are on the crystal's structure and ground state.", "Another structure of this formula, one built by analogy with a form of HoTeClO₃, in space group Pnma, lies 85 meV per atom below the crystal.", "At its size, the gap in r²SCAN+rVV10 is typically 20 to 40% too narrow, by our tests, and can be under half the real one."]}, "run_times": {"this_property": ["Our DFT code, r²SCAN+rVV10 finite-difference Γ-point phonons with their ground state (24 atoms, 64 k-points): 6.9 min on 16 vCPUs (AMD EPYC).", "Our DFT code, r²SCAN DFPT permittivity and Born charges with their ground state (24 atoms, 64 k-points, 1,296-point k-mesh for the field's response in a reduced basis): 7.1 min on 16 vCPUs (AMD EPYC).", "Our DFT code, r²SCAN DFPT Raman tensors and χ⁽²⁾ with their ground state (24 atoms, 36 k-points, 288-point k-mesh for the field's response in a reduced basis): 15 min on 16 vCPUs (AMD EPYC).", "Our DFT code, r²SCAN DFPT Raman tensors and χ⁽²⁾ with their ground state, 2 runs (24 atoms): 56 min (242 k-points, 1,600-point k-mesh for the field's response in a reduced basis) and 87 min (128 k-points, 1,296-point k-mesh for the field's response in a reduced basis) on 32 vCPUs.", "Together these used 84 vCPU-hours."]}}